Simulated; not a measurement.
{"material": "amorphous Si₇₉Al₁₂Zr₉ oxynitride with 66% N", "nominal_atomic_percent": {"Al": 4.88, "N": 39.16, "O": 20.17, "Si": 32.13, "Zr": 3.66}, "how_its_cells_were_made": "The learned potential PET-MAD-S 1.6 cooled 6 melts of about 100 atoms (starting temperature 3900 to 4300 K) at 86 to 94 K/ps, with its pressure corrected to DFT's, to 45% of their starting temperature, and then to 300 K in a few ps. VASP, in r²SCAN+rVV10 without spin, then relaxed each glass's atoms and volume at 0 K. Springs kept the hot anions from pairing. So fast a quench leaves more disorder than a real glass has, and the composition may really crystallise or unmix.", "cell": "Number 3 of 6. One cell's values scatter about the glass's.", "atoms_in_the_cell": {"Al": 5, "N": 39, "O": 21, "Si": 32, "Zr": 4}, "structure": {"method": "A learned potential's quench, last relaxed in r²SCAN+rVV10 by our DFT code.", "cubic_cell_side_angstrom": 10.596, "positions_angstrom": {"Al": [[10.33, 5.87, 7.49], [1.18, 9.5, 2.01], [7.51, 10.13, 7.72], [1.85, 2.8, 3.0], [0.43, 3.91, 5.15]], "N": [[5.51, 6.68, 10.41], [3.2, 5.68, 10.43], [4.5, 0.12, 1.47], [0.49, 5.36, 0.76], [1.71, 3.86, 6.63], [9.5, 7.71, 0.16], [6.38, 6.85, 7.22], [9.84, 0.3, 5.22], [2.62, 7.43, 4.77], [0.88, 1.65, 7.55], [1.61, 3.55, 9.56], [1.92, 10.06, 5.43], [0.7, 4.21, 3.34], [10.49, 8.28, 4.9], [3.92, 6.8, 2.34], [6.44, 4.07, 6.34], [7.28, 1.32, 4.95], [4.96, 1.82, 10.35], [3.64, 1.48, 6.54], [8.85, 4.03, 1.17], [3.4, 2.55, 2.03], [6.41, 2.27, 2.18], [9.57, 6.37, 2.88], [1.14, 7.7, 2.1], [1.55, 2.06, 4.73], [10.05, 1.87, 9.75], [6.94, 10.41, 2.18], [8.27, 6.65, 5.01], [0.59, 2.47, 1.47], [6.89, 7.18, 2.49], [5.37, 8.79, 3.58], [7.98, 9.07, 6.31], [5.0, 3.35, 4.27], [9.95, 4.24, 8.15], [8.86, 1.76, 2.67], [7.4, 4.5, 3.5], [5.39, 6.16, 4.69], [3.53, 7.33, 8.2], [10.51, 10.23, 0.89]], "O": [[7.12, 0.69, 10.33], [2.83, 9.27, 2.78], [8.38, 9.17, 3.68], [2.23, 1.08, 10.56], [7.48, 5.25, 8.92], [8.73, 1.06, 7.39], [0.05, 5.69, 5.67], [7.04, 2.85, 8.87], [1.33, 8.62, 9.73], [5.14, 4.59, 1.69], [0.67, 0.3, 3.04], [4.38, 9.36, 6.3], [7.28, 8.98, 9.02], [9.01, 7.0, 7.66], [1.13, 6.18, 8.8], [1.22, 8.03, 7.13], [4.22, 0.44, 4.25], [9.52, 3.0, 5.53], [9.92, 9.94, 8.78], [4.86, 4.99, 8.29], [6.14, 0.73, 7.81]], "Si": [[2.55, 7.53, 3.05], [0.81, 3.39, 8.01], [1.46, 8.41, 5.56], [7.89, 3.3, 2.34], [4.46, 5.9, 0.98], [5.31, 7.09, 3.29], [6.05, 0.8, 1.01], [10.36, 9.12, 10.17], [6.98, 8.89, 2.92], [2.12, 2.23, 6.37], [10.5, 4.14, 1.84], [1.63, 5.15, 10.12], [6.38, 5.16, 7.67], [10.18, 1.05, 1.84], [10.42, 6.85, 1.42], [1.02, 2.19, 10.41], [7.85, 7.38, 6.52], [4.32, 6.23, 9.23], [7.41, 1.05, 3.25], [3.64, 1.44, 0.71], [9.14, 9.35, 5.11], [0.82, 0.55, 4.69], [8.83, 1.59, 5.72], [7.94, 6.13, 3.37], [6.18, 1.54, 9.25], [1.92, 7.66, 8.54], [9.93, 6.71, 4.57], [4.32, 9.99, 2.98], [4.89, 3.21, 2.57], [6.09, 4.61, 4.73], [3.53, 10.6, 5.71], [10.15, 0.92, 8.34]], "Zr": [[8.69, 3.61, 9.62], [5.56, 2.2, 5.95], [4.45, 7.4, 6.24], [7.5, 7.24, 9.71]]}}, "density": {"method": "The volume that VASP's r²SCAN+rVV10 gave after the learned potential's quench.", "known_error": "It was 4% from the measured density (root mean square) in 45 oxide glasses and dense films.", "g_per_cm3": 3.18}, "thermal_conductivity": {"method": "Calculated by the harmonic theory of Allen and Feldman, in r²SCAN+rVV10 without spin, by our plane-wave PAW DFT code. That relaxed the cell's atoms again at its volume, to 0.003 eV/Å, and found its force constants by perturbation theory, at 500 eV and Γ. They were interpolated to 4×4×4 wavevectors, with the long-ranged forces of the Born charges. A mode's diffusivity sums its couplings to the others by the heat flux, and we gave that sum's delta function a Gaussian's standard deviation of 1.7 meV, which is four spacings of the lower half of the modes. The modes have Bose–Einstein statistics, and the structure is frozen at every temperature. Anharmonicity, the long free paths of sound waves, any electrons' heat and a film's interfaces are left out.", "known_error": "It usually reads low, and it failed its check on films. For about 55 bulk oxide glasses at room temperature, it gave a median 0.8 of the measured value, and 0.65 to 1.1 for eight in ten. About a quarter of those were measured as diffusivities, which we multiplied by our own heat capacities. For 19 oxide and nitride films the median was 0.8 too, but that range was 0.5 to 1.6, and it predicted the changes between one laboratory's films no better than assuming none. In–Zn and In–Ga–Zn oxides read 0.45 to 0.75, and no oxide of Hf or Zr could be checked. Other temperatures are nearly unchecked, and the cold values can be much lower still, as Si₃N₄'s was at 100 K.", "cautions": ["Some of these results are doubtful; see the notes after them."], "at_300_k_w_per_m_k": 1.09, "along_x_y_and_z_at_300_k_w_per_m_k": [1.07, 1.09, 1.1], "by_temperature_w_per_m_k": {"100 K": 0.418, "150 K": 0.654, "200 K": 0.839, "250 K": 0.979, "300 K": 1.09, "400 K": 1.24, "500 K": 1.33, "600 K": 1.39}, "notes_on_the_results": {"cautions": ["In this cell, halving or doubling the Gaussian changes the value at 100 K by 12%."]}}, "dielectric_response": {"method": "Perturbation theory in r²SCAN+rVV10 by our DFT code, on a shifted 2×2×2 mesh, with the ions' part from the harmonic modes at Γ. One soft mode can dominate that part in a cell.", "known_error": "These weren't themselves checked against measurements. In 356 oxide cells both constants were a median 2% above those of a method in VASP, whose static constant erred by about 25% against measured oxides. That one was 1.6 to 1.8 times too high for five of nine films with much La or Zr, and only 0.4 to 0.6 of the four highest measured constants, those of Nb₂O₅, SrTa₂O₆, LaLuO₃ and a bismuth borate.", "electronic_dielectric_constant": 3.77, "static_dielectric_constant": 8.89, "mean_born_charges_e": {"Al": 2.91, "N": -2.42, "O": -2.06, "Si": 3.27, "Zr": 4.61}}, "run_times": ["r²SCAN+rVV10 relaxation, perturbation theory with a field and Allen–Feldman sums in our DFT code (101 atoms): 392 s on 16 vCPUs (AMD EPYC)."]}